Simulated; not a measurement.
{"material": "amorphous Ge₂₂Se₄₈Te₃₀", "family": "infrared chalcogenide glasses", "design": {"base": "Se", "second": "Te", "second_percent": 30, "third": "Ge", "third_percent": 22, "fourth": null, "fourth_percent": 0}, "nominal_atomic_percent": {"Ge": 22.0, "Se": 48.0, "Te": 30.0}, "method": "A learned potential (a NEP) cooled 6 melts of about 100 atoms (starting temperature 1200 K) at 0.7 K/ps, under 0.3 GPa, and another, PET-MAD, annealed them. r²SCAN+rVV10 then relaxed each glass's atoms and volume at 0 K. The melts were cooled under a load, which was chosen to bring six trial glasses near their measured densities. So fast a quench leaves more disorder than a real glass has, and the composition may really crystallise or unmix. The cells were relaxed in r²SCAN+rVV10 at one k-point, without spin, first by VASP and then more tightly by our DFT code, which moved a cell's atoms by up to 2.21 Å. The density, the neighbours, the spectrum and HSE06's levels are our DFT code's, of the cells as it left them. The moduli, the formation energy and any dielectric constant are VASP's, of the cells as VASP had left them. A cell counts as relaxed if no force is over 0.15 eV/Å. A learned potential proposes how the ions follow a strain or a field, and directions in which it slides are pinned. That can leave one cell's modulus a fifth too high. The moduli are Voigt's averages, an upper bound. Neighbours are counted within 0.4 Å of the sum of their covalent radii but not across four-membered rings, and their means are over the atoms. The mean bond length averages each kind of bond's median. The formation energy is from the elements' crystals and molecules, whose runs had their own cutoff and k-meshes, with no correction. The electrons' responses are plain r²SCAN's. The spectrum is our DFT code's, of independent electrons on a 2×2×2 mesh, with the empty bands raised by HSE06's shift. Tauc's line is fitted where α is 100,000 to 400,000 per cm. The index is at 1550 nm, from that spectrum alone. The index leaves out the defects' absorption, below the Tauc gap or under 0.25 eV in r²SCAN. From that cut up to the foot of the range of Tauc's fit, or to 0.2 eV above the cut if that is higher, ε₂ is capped by a curve of Tauc's form, (1 − cut/E)², which is scaled to meet the spectrum there, so that ε₂ falls to zero with no step. That shape is a choice. The index's standard error holds the cut and the cap still. A nearly gapless cell's index can be a fifth from the others'. The gap between a cell's HSE06 levels is left out where its gap at Γ in r²SCAN+rVV10 is under 0.25 eV, as such a cell may have a lower state with spin. In plain r²SCAN the mean gap of the cells whose HSE06 gaps are given is 0.69 eV at Γ, but 0.59 eV on the spectrum's mesh, so a gap at Γ can overstate a cell's band gap.", "check_against_measurements": {"summary": "Against measurements on chalcogenide films and glasses, this method's mean error, and its root-mean-square error in a change, were: density 3% low and 4% (32 cases, and 1 with no value); Young's modulus 14% low and 20% (32 cases); index 7% high and 11% (18 cases); dielectric constant κ 4% high and 24% (8 cases, and 2 with no value); Tauc gap 22% low and 29% (27 cases). Over amorphous materials of all sorts, they were 1% high and 2% for 50 bond lengths, and 1% high and 13% for 53 coordination numbers. Between like materials the Tauc gap did no better than predicting no change. There were too few cases to judge dielectric constant κ. No formation energy or thermal conductivity was compared. The check didn't have the cap on the spectrum, or our DFT code's relaxation, spectra and levels, so the errors with those are untested.", "properties": {"density": {"bar": "met", "least_change_taken_as_resolved": "10%"}, "Young's modulus": {"bar": "missed, with an error in a change of 20%, against a bar of 13% and 44% for predicting no change", "least_change_taken_as_resolved": "22%"}, "refractive index": {"bar": "missed, with an error in a change of 11%, against a bar of 3.5% and 22% for predicting no change", "least_change_taken_as_resolved": "13%"}, "mean bond length": {"bar": "missed, with an error in a change of 2.7% among films, against a bar of 2% and 22% for predicting no change", "least_change_taken_as_resolved": "4%"}, "mean coordination number": {"bar": "missed, with an error in a change of 13% (15% among films), against a bar of 10% and 69% for predicting no change", "least_change_taken_as_resolved": "17%"}}, "failed": {"Tauc gap, between like materials": "an error in a change of 29%, against a bar of 9% and 24% for predicting no change"}}, "density_g_per_cm3": {"mean": 4.703, "standard_error": 0.03, "cells": 6}, "youngs_modulus_gpa": null, "refractive_index": {"mean": 2.979, "standard_error": 0.034, "cells": 6}, "tauc_gap_ev": {"mean": 1.114, "standard_error": 0.041, "cells": 6}, "mean_coordination": {"mean": 2.473, "standard_error": 0.01, "cells": 6}, "mean_bond_length_angstrom": {"mean": 2.486, "standard_error": 0.002, "cells": 6}, "formation_energy_ev_per_atom": {"mean": -0.08, "standard_error": 0.002, "cells": 6}, "reuss_lower_bound_on_youngs_modulus_gpa": null, "neighbours": {"Ge": {"Se": {"number": 3.379, "median_distance_angstrom": 2.382}, "Te": {"number": 0.621, "median_distance_angstrom": 2.602}}, "Se": {"Ge": {"number": 1.549, "median_distance_angstrom": 2.382}, "Se": {"number": 0.097, "median_distance_angstrom": 2.357}, "Te": {"number": 0.361, "median_distance_angstrom": 2.585}}, "Te": {"Ge": {"number": 0.456, "median_distance_angstrom": 2.602}, "Se": {"number": 0.578, "median_distance_angstrom": 2.585}, "Te": {"number": 1.067, "median_distance_angstrom": 2.78}}}, "spectrum": {"note": "Near and below the gap it includes the defect states that so fast a quench leaves. There one cell's transition can dominate, and so coarse a mesh can exaggerate it. Points that those lowest transitions dominate are left out.", "photon_energy_ev": [0.1, 1.1, 1.6, 2.1, 2.6, 3.1, 3.6, 4.1], "epsilon_2": [0.0, 0.702, 2.226, 5.412, 7.733, 8.912, 8.282, 7.122]}, "each_cells_hse06_gap_between_levels_at_gamma_ev": [1.199, null, 0.578, null, 1.196, 1.267], "hse06_shift_of_the_spectrum_ev": 0.423, "each_cells_refractive_index": [3.01, 3.129, 2.934, 2.956, 2.898, 2.943], "notes_on_the_results": {"why_null": "Values of youngs_modulus_gpa and reuss_lower_bound_on_youngs_modulus_gpa that aren't known to be sound are left out.", "remarks": ["Cell 2 gave no response to a field. As VASP had left it, its gap in r²SCAN is under 0.25 eV, which is too narrow for a finite field.", "Cell 3 gave no response to a field. As VASP had left it, its ε∞ was very uneven or far too large, as a level in the gap can make it, and is left out.", "Cell 4 gave no response to a field. As VASP had left it, its gap in r²SCAN is under 0.25 eV, which is too narrow for a finite field.", "HSE06's highest filled and lowest empty levels at Γ may be a defect's.", "HSE06's shift is how much further apart it puts the six levels on each side of the gap, on average, than r²SCAN does.", "Tauc's line is fitted to the cells' mean r²SCAN spectrum of independent electrons, raised by HSE06's shift, where α is 100,000 to 400,000 cm⁻¹.", "The cells that have a spectrum have a mean density of 4.703 g/cm³.", "The index depends on the place and the shape of its cut. With a linear ramp from 0.2 eV below the cut to 0.2 eV above it, in place of the cap, it would be 3.008."]}, "run_times": ["melt and quench on a learned NEP in LAMMPS, and an anneal on PET-MAD-S 1.6, 6 runs (100 atoms): 1,278 to 1,333 s each on 4 vCPUs (AMD EPYC).", "r²SCAN+rVV10 relaxation in our DFT code, 6 runs (100 atoms): 73 to 387 s each on 8 vCPUs (AMD EPYC).", "r²SCAN optical spectrum and HSE06 levels in our DFT code, 6 runs (100 atoms): 124 to 295 s each on 16 vCPUs (AMD EPYC, Intel Xeon)."]}